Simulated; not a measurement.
{"formula": "Cd5TeS4", "space_group": "P3m1", "property": "effective masses", "method": {"name": "r²SCAN+rVV10 without spin–orbit coupling or phonons, as the bare bands' conductivity masses, averaged over each edge's carriers at 300 K", "program": "The DFT code and BoltzTraP2 26.3.1"}, "notes": ["A carrier's mass is the harmonic mean over directions.", "The distance to the next band is the least at one k-point, among the states within 0.1 eV of the edge.", "A density-of-states mass gives the effective density of states at 300 K, and can lie under the conductivity mass where a band isn't parabolic.", "Spin–orbit coupling on its heavy atoms can change the masses markedly.", "Spin–orbit coupling splits a degenerate valence top, and can make the holes' density-of-states mass lighter.", "Values are capped at 50 mₑ. A heavier mass is only rough, and the interpolation's noise can make it far too light.", "The remaining notes are on the crystal's structure and ground state.", "With spin–orbit coupling a gap in r²SCAN+rVV10 is usually too narrow, so it needn't be nearer the real one than the gap without."], "caution": "Some of these results are doubtful; see the notes after them.", "structure": {"cell": {"a": 4.233, "c": 34.508}, "sites": [["Cd", "1a", 0, 0, 0], ["Cd", "1a", 0, 0, 0.1915], ["Cd", "1a", 0, 0, 0.3827], ["Cd", "1a", 0, 0, 0.5739], ["Cd", "1a", 0, 0, 0.7868], ["Cd", "1b", "1/3", "2/3", 0.0959], ["Cd", "1b", "1/3", "2/3", 0.2871], ["Cd", "1b", "1/3", "2/3", 0.4783], ["Cd", "1b", "1/3", "2/3", 0.6689], ["Cd", "1b", "1/3", "2/3", 0.8821], ["Te", "1a", 0, 0, 0.7051], ["Te", "1a", 0, 0, 0.9183], ["S", "1a", 0, 0, 0.1178], ["S", "1a", 0, 0, 0.309], ["S", "1a", 0, 0, 0.5002], ["S", "1b", "1/3", "2/3", 0.0222], ["S", "1b", "1/3", "2/3", 0.2134], ["S", "1b", "1/3", "2/3", 0.4046], ["S", "1b", "1/3", "2/3", 0.5959], ["S", "1b", "1/3", "2/3", 0.809]], "relaxed_in": "r²SCAN+rVV10", "starting_structure": "a calculated one from the Materials Project"}, "values": {"electron_mass_mₑ": 0.16, "electron_masses_by_direction_mₑ": {"in the ab plane": 0.15, "along c": 0.18}, "electron_density_of_states_mass_mₑ": 0.14, "effective_density_of_conduction_states_at_300_K_per_cm3": 1.3e+18, "conduction_bottom_at": "Γ", "distance_to_the_next_conduction_band_eV": 0.26, "hole_mass_mₑ": 0.74, "hole_masses_by_direction_mₑ": {"in the ab plane": 0.49, "along c": "over 50"}, "hole_density_of_states_mass_mₑ": 1.1, "effective_density_of_valence_states_at_300_K_per_cm3": 3e+19, "valence_top_at": "Γ", "distance_to_the_next_valence_band_eV": 0.0}, "ground_state": {"method": "r²SCAN+rVV10", "program": "dft", "energy_above_hull_meV_per_atom": 31, "magnetic_order": "none"}, "notes_on_the_results": {"notes": ["Holes, whose edge lies at Γ: 0.49 mₑ in the ab plane and 990 along c, with a harmonic mean of 0.74. Their density-of-states mass, with all bands and valleys, is 1.12 mₑ. Two bands meet at the edge, to within 5 meV.", "Spin–orbit coupling may invert these bands, which would make these masses false.", "The gap of these bands, 0.12 eV, is well under HSE06's with spin–orbit coupling, 0.25, so a light band's mass is probably too light.", "The remaining notes are on the crystal's structure and ground state.", "Another structure of this formula, one from the Materials Project in space group I-4m2, lies 8 meV per atom below the crystal.", "In r²SCAN+rVV10, a gap as narrow as this crystal's is often half the real one, or less."], "on_the_method": {"known_error": "Spin–orbit coupling takes much of this crystal's gap, so these masses can be far off, which our tests don't cover."}}, "run_times": {"this_property": ["r²SCAN+rVV10 single point with band energies, 6 runs (20 atoms, 64 k-points): from 15 s (bands at 19 k-points) to 2.6 min (bands at 320 k-points) on 16 vCPUs (AMD EPYC), summing to 6.3 min.", "r²SCAN+rVV10 single point with band energies (20 atoms, 64 k-points, bands at 1 k-point): 24 s on 4 vCPUs (AMD EPYC).", "BoltzTraP2, band interpolation and Boltzmann transport (20 atoms, 6 bands, 165 irreducible k-points): 10 s on 4 vCPUs (Intel Xeon).", "Together these used 1.7 vCPU-hours."]}}